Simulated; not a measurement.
{"formula": "MnVTe4", "space_group": "P2/m", "property": "Bader charges", "method": {"name": "r²SCAN+rVV10, with Bader's analysis of the density", "program": "our DFT code", "known_error": "In our tests on over 100 crystals, our DFT code's and VASP's mean charges of an element differed by 0.01 e in the median, and by about 0.3 e at most, in perchlorates, where our DFT code's match a calculation with all the electrons."}, "notes": ["A Bader charge is not an oxidation state: in a salt it's usually smaller, and in an alloy it also counts how the atoms share the space.", "Our own script averages the atoms' charges, and gives any maximum of the density on a bond between two like atoms of a non-metal or metalloid to those atoms.", "Electrons between the atoms, as in an electride, count as an atom's unless the density has a maximum there.", "The values leave out spin–orbit coupling.", "The remaining notes are on the crystal's structure and ground state.", "r²SCAN+rVV10 can give a metal moments that are too large, or that the real one lacks, and can choose the wrong order."], "values": {"mean_charges_e": {"Mn": 0.83, "V": 1.14, "Te": -0.49}, "mean_basin_volumes_Å3": {"Mn": 12.1, "V": 11.5, "Te": 34.2}}, "structure": {"cell": {"a": 6.665, "b": 3.697, "c": 6.858, "beta": 108.27}, "sites": [["Mn", "1a", 0, 0, 0], ["V", "1e", 0.5, 0.5, 0], ["Te", "2m", 0.2489, 0, 0.7514], ["Te", "2n", 0.2466, 0.5, 0.2458]], "relaxed_in": "r²SCAN+rVV10", "starting_structure": "a calculated one from the Alexandria database"}, "ground_state": {"method": "r²SCAN+rVV10", "program": "our DFT code", "energy_above_hull_meV_per_atom": 49, "magnetic_order": "ferromagnetic"}, "run_times": {"this_property": ["Our DFT code, r²SCAN+rVV10 single point with Bader charges (6 atoms, 560 k-points, spin-polarised): 63 s on 16 vCPUs (AMD EPYC)."]}}